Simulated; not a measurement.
{"formula": "Ba2InGaS5", "space_group": "Cmc2_1", "property": "refractive index and optical absorption", "method": {"name": "r²SCAN+rVV10 by independent particles, moved to HSE06's gap, without excitons, local fields, phonons or spin–orbit coupling", "program": "dft", "known_error": "In our tests on 54 crystals with direct gaps over 1.2 eV, it missed the refractive index measured below the gap by 3% on average, while Abbe numbers were about a quarter too high, and absorption near the edge was often only half the measured."}, "notes": ["The onsets share the error of HSE06's gap. In our tests on 150 semiconductors to which it gave 1 to 4 eV, HSE06 missed the measured gap by 0.3 eV on average, and was up to about 1 eV too narrow in ionic ones.", "The remaining notes are on the crystal's structure and ground state.", "The gap in r²SCAN+rVV10 is typically 20 to 30% too narrow, by our tests."], "structure": {"cell": {"a": 3.963, "b": 18.193, "c": 12.611}, "sites": [["Ba", "4a", 0, 0.1166, 0], ["Ba", "4a", 0, 0.1289, 0.3721], ["In", "4a", 0, 0.215, 0.659], ["Ga", "4a", 0, 0.4383, 0.2477], ["S", "4a", 0, 0.052, 0.6467], ["S", "4a", 0, 0.2899, 0.0249], ["S", "4a", 0, 0.3157, 0.3016], ["S", "4a", 0, 0.3512, 0.6839], ["S", "4a", 0, 0.4989, 0.4009]], "relaxed_in": "r²SCAN+rVV10", "starting_structure": "a calculated one from the Alexandria database"}, "values": {"refractive_index_at_long_wavelengths": 2.33, "electronic_permittivity": 5.43, "refractive_index_at_589_nm": 2.45, "refractive_index_at_589_nm_by_polarisation": {"along a": 2.49, "along b": 2.41, "along c": 2.44}, "birefringence_at_long_wavelengths": 0.071, "birefringence_at_589_nm": 0.083, "abbe_number": null, "onset_of_direct_absorption_at_1_per_μm_eV": 3.03, "onset_above_band_gap_eV": 0.35, "onset_of_direct_absorption_at_10_per_μm_eV": 3.77, "direct_absorption_at_589_nm_per_μm": 0, "efficiency_of_an_ideal_solar_cell_0.5_μm_thick_by_direct_absorption_percent": 4.4}, "ground_state": {"method": "r²SCAN+rVV10", "program": "dft", "energy_above_hull_meV_per_atom": 29, "magnetic_order": "none"}, "notes_on_the_results": {"notes": ["Every transition is moved up by 0.64 eV, which makes the least direct gap 2.68 eV, as in HSE06. That is also its band gap.", "The transition across r²SCAN+rVV10's least direct gap, at Γ, is weak: its Kane energy 2|p|²/m is 0.01 eV, as a mean over polarisations (0.03 along a, 0.00 along b and 0.00 along c). The first transition at that point whose mean Kane energy is 1 eV or more lies 0.42 eV higher.", "Direct absorption that is under 1 per μm, but can still matter in a thick piece, begins at the least direct gap of 2.68 eV.", "Some polarisation reaches 1 per μm at 2.97 eV, and at 3.07 eV all of them do, a spread of 0.10 eV. By axis, it is first reached at 2.97 eV along a, 3.07 eV along b and 3.00 eV along c.", "Up to 10 eV, the mean ε₂, smoothed, has a peak of 10 at 6.8 eV.", "The mean index rises by 0.1030 from 656 to 486 nm, for an Abbe number of 14.1, which doesn't count, since the crystal absorbs at or near those wavelengths.", "Sunlight (AM1.5G) offers 4.2 mA/cm² above the band gap of 2.68 eV, of which a film 500 nm thick on a mirror, with no reflection at its front, absorbs 2.0. With only the radiative loss of a perfect absorber with that gap, a film's efficiency would be 4.4%."]}, "run_times": {"this_property": ["HSE06 single point with band energies (18 atoms, 20 k-points, bands at 4 k-points): 39 s on 16 vCPUs (AMD EPYC).", "r²SCAN+rVV10 single point with independent-particle optics, 2 runs (18 atoms, 81 k-points): 39 s (1 k-point for the optics, 52 empty bands) and 4.0 min (103 empty bands) on 16 vCPUs (AMD EPYC).", "Together these used 85 vCPU-minutes."]}}